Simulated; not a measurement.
{"formula": "Tl3At2Br", "space_group": "Immm", "property": "band gap", "method": {"name": "HSE06, without phonons or spin–orbit coupling, but for the values that name the coupling", "program": "dft", "known_error": "In our tests on ten halides of Tl or Pb, HSE06 without spin–orbit coupling missed the measured gap by 0.3 eV on average, either way."}, "notes": ["The change that spin–orbit coupling makes to the gap is from HSE06 made self-consistent with it.", "In our tests on five halides of Tl or Pb, HSE06's gap with the coupling was 0.4 to 1.0 eV narrower than the measured one.", "Coordinates of k are in the reciprocal axes of the conventional cell.", "The remaining notes are on the crystal's structure and ground state.", "Nearly all the compounds of At from which the hull is built are copies of like elements' compounds, so a missing competing phase is likelier than usual.", "Spin–orbit coupling, left out unless a result names it, is strong in At. In our r²SCAN tests it raised four astatides' formation energies by 0.2 eV per At atom, lowered KAtF₄'s by as much, and narrowed the astatides' gaps by up to 0.9 eV."], "structure": {"cell": {"a": 4.906, "b": 6.928, "c": 14.55}, "sites": [["Tl", "2a", 0, 0, 0], ["Tl", "4i", 0, 0, 0.3496], ["At", "4j", 0.5, 0, 0.1735], ["Br", "2d", 0.5, 0, 0.5]], "relaxed_in": "r²SCAN+rVV10", "starting_structure": "a guess, made by putting other elements into another crystal's structure, with its cell estimated from like compounds, by learned potentials and a fit to DFT's volumes"}, "values": {"band_gap_eV": 2.2, "gap_type": "direct", "valence_top_at": "zone-boundary point k = (0.5, 0.5, 0)", "conduction_bottom_at": "zone-boundary point k = (0.5, 0.5, 0)", "least_direct_gap_eV": 2.2, "band_gap_with_spin_orbit_eV": 1.59, "least_direct_gap_with_spin_orbit_eV": 1.59}, "ground_state": {"method": "r²SCAN+rVV10", "program": "dft", "energy_above_hull_meV_per_atom": 32, "band_gap_eV": 1.9, "band_gap_with_spin_orbit_eV": 1.35, "magnetic_order": "none"}, "run_times": {"this_property": ["HSE06 single point with band energies, 2 runs (6 atoms): 15 s (16 k-points, bands at 1 k-point) and 18 s (48 k-points, bands at 2 k-points) on 16 vCPUs (Intel Xeon).", "HSE06+SOC single point with band energies (6 atoms, 16 k-points, bands at 1 k-point): 2.4 min on 16 vCPUs (Intel Xeon).", "Together these used 47 vCPU-minutes."]}}